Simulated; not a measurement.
{"formula": "K4Np3MoO12", "space_group": "Im-3m", "property": "refractive index and optical absorption", "method": {"name": "r²SCAN by independent particles, moved to HSE06's gap, without excitons, local fields, phonons or spin–orbit coupling", "program": "dft", "known_error": "We have no test on magnets, and in our tests on 54 other crystals with direct gaps over 1.2 eV, it missed the refractive index measured below the gap by 3% on average."}, "notes": ["Spin–orbit coupling, which is left out, splits a partly filled f shell, and may change the gap and this spectrum markedly.", "The onsets share the error of HSE06's gap. We have no test on such magnets, and in our tests on four magnetic dioxides of actinides HSE06 missed the measured gap by 0.3 eV on average.", "The remaining notes are on the crystal's structure and ground state.", "A partly filled 5f shell has several states in r²SCAN, and a calculation can end in one that is up to 0.1 eV per atom above the lowest, with another gap and another ranking of the magnetic orders.", "The ground state's moments on neptunium are the spins alone, without the orbital moments that spin–orbit coupling brings. The real moments on neptunium, and their order, may be quite different, or they may vanish.", "r²SCAN puts the filled 5f levels of neptunium too high and the empty ones too low, so the real gap may be much wider than r²SCAN's, as it was by 1.5 to 2 eV in our tests of three dioxides.", "With spin–orbit coupling a gap in r²SCAN is usually too narrow, so it needn't be nearer the real one than the gap without.", "r²SCAN can choose the wrong magnetic order, or give one to a crystal that really has none."], "caution": "Some of these results are doubtful; see the notes after them.", "values": {"refractive_index_at_long_wavelengths": 2.25, "electronic_permittivity": 5.05, "refractive_index_at_589_nm": 2.47, "abbe_number": null, "onset_of_direct_absorption_at_1_per_μm_eV": 2.44, "onset_above_band_gap_eV": 0.08, "onset_of_direct_absorption_at_10_per_μm_eV": 2.61, "direct_absorption_at_589_nm_per_μm": 0, "efficiency_of_an_ideal_solar_cell_0.5_μm_thick_by_direct_absorption_percent": 13.3}, "structure": {"cell": {"a": 8.436}, "sites": [["K", "8c", 0.25, 0.25, 0.25], ["Np", "6b", 0, 0.5, 0.5], ["Mo", "2a", 0, 0, 0], ["O", "12d", 0.25, 0, 0.5], ["O", "12e", 0.2305, 0, 0]], "relaxed_in": "r²SCAN", "starting_structure": "a calculated one from the Alexandria database"}, "ground_state": {"method": "r²SCAN", "program": "dft", "energy_above_hull_meV_per_atom": 80, "magnetic_order": "ferrimagnetic", "kind_of_order_is_decided_in_this_method": false}, "notes_on_the_results": {"notes": ["Every transition is moved up by 1.50 eV, which makes the least direct gap 2.41 eV, as in HSE06. The band gap in HSE06 is 2.36 eV, and without phonons nothing is absorbed between the two. The calculated cell is nearly 4 copies of a smaller one, whose bands it folds together, so the least direct gap here may be an indirect gap of that smaller cell.", "The transition across r²SCAN's least direct gap, at N in this cell's folded zone, is weak: its Kane energy 2|p|²/m is 0.10 eV, as a mean over polarisations. The first transition at that point whose mean Kane energy is 1 eV or more lies 2.80 eV higher.", "Some polarisation reaches 1 per μm at 2.41 eV, and at 2.53 eV all of them do, a spread of 0.13 eV.", "Up to 9 eV, the mean ε₂, smoothed by 0.1 eV, has peaks of 4.5 at 3.0 eV, 6.5 at 5.3 eV and 4.3 at 7.5 eV.", "The mean index rises by 0.4953 from 656 to 486 nm, for an Abbe number of 3.0, which doesn't count, since the crystal absorbs at or near those wavelengths.", "Sunlight (AM1.5G) offers 8.0 mA/cm² above the band gap of 2.36 eV, of which a film 500 nm thick on a mirror, with no reflection at its front, absorbs 7.0. With only the radiative loss of a perfect absorber with that gap, a film's efficiency would be 13.3%. That is as uncertain as the absorption near the edge.", "The shift exceeds the gap that it corrects, so the strength of the absorption near the edge is uncertain. Where that absorption is strong, the index is uncertain too, even at long wavelengths. In a magnet one shift for all transitions is crude, and those within an ion's own shell, which colour many such crystals, are missing. Its magnetic order, with its orbitals, has less symmetry than the given structure, and so adds to any difference between polarisations. Domains, or warmth, would average that part out. With Np, spin–orbit coupling could lower the edge by anything from almost nothing to about 1.2 eV, and no value from this spectrum is corrected for that. If p, d or f levels of Np form a band edge, spin–orbit coupling mixes them, which can brighten a weak or forbidden transition, though not one that parity forbids, and can shrink the spread between polarisations. r²SCAN misplaces the f levels of Np, so the transitions from or to them are unreliable.", "The order of its spins splits polarisations that the given structure makes alike, so the spread of the onsets is unsure, and the birefringence may owe something to that order.", "The remaining notes are on the crystal's structure and ground state.", "The magnetic order is undecided, since most of the net moment is that of Np spins, alone or in chains or layers, on which the other spins' couplings largely cancel, and no order was obtained that differs only in that these alternate.", "A distortion to a lower symmetry strains the crystal by up to 0.3% and shifts atoms by up to 0.08 Å, which is averaged out in the structure that is given."]}, "run_times": {"this_property": ["HSE06 single point with band energies, 2 runs (20 atoms, 3×3×3 k-mesh, bands at 7 k-points, spin-polarised): 9.2 to 24 min each on 16 vCPUs (Intel Xeon).", "PBEsol+U single point, 2 runs (20 atoms, 12 k-points, spin-polarised): 28 s to 4.5 min each on 4 vCPUs (Intel Xeon).", "PBEsol+U search for the lowest filling of the orbitals (20 atoms, 12 k-points, spin-polarised, light settings): 5.0 min on 4 vCPUs (Intel Xeon).", "r²SCAN single point with independent-particle optics, 2 runs (20 atoms, 5×5×5 k-mesh, spin-polarised): 4.3 min (1 k-point for the optics, 68 empty bands) and 32 min (104 empty bands, k·p interpolation between the k-points) on 16 vCPUs (Intel Xeon).", "Together these used 19 vCPU-hours."]}}